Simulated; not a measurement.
{"formula": "La2PdPt3P4", "space_group": "P-4m2", "property": "band gap", "method": {"name": "HSE06, without phonons or spin–orbit coupling, but for the values that name the coupling", "program": "dft", "known_error": "In our tests HSE06 closed several narrow gaps, of up to 0.3 eV, and an optical one of 0.75 eV. A zero can also be false where the real crystal has a lower symmetry."}, "structure": {"cell": {"a": 4.351, "c": 9.524}, "sites": [["La", "2g", 0, 0.5, 0.2518], ["Pd", "1a", 0, 0, 0], ["Pt", "1b", 0.5, 0.5, 0], ["Pt", "2g", 0, 0.5, 0.6108], ["P", "1c", 0.5, 0.5, 0.5], ["P", "1d", 0, 0, 0.5], ["P", "2g", 0, 0.5, 0.8667]], "relaxed_in": "r²SCAN", "starting_structure": "a calculated one from the Alexandria database"}, "values": {"band_gap_eV": 0.0, "band_gap_with_spin_orbit_eV": 0.0}, "ground_state": {"method": "r²SCAN", "program": "dft", "energy_above_hull_meV_per_atom": 59, "band_gap_eV": 0.0, "band_gap_with_spin_orbit_eV": 0.0, "magnetic_order": "none"}, "notes_on_the_results": {"notes": ["When HSE06 is made self-consistent with spin–orbit coupling, there is still no gap."]}, "run_times": {"this_property": ["HSE06 single point with band energies (10 atoms, 72 k-points, bands at 7 k-points): 30 s on 16 vCPUs (AMD EPYC).", "r²SCAN+SOC single point with band energies (10 atoms, 144 k-points, with a search for the band edges over many further k-points): 38 s on 16 vCPUs (AMD EPYC).", "HSE06+SOC single point with band energies (10 atoms, 72 k-points, bands at 4 k-points): 4.0 min on 16 vCPUs (AMD EPYC).", "Together these used 82 vCPU-minutes."]}}